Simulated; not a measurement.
{"formula": "Zn2Sn2SbP3", "space_group": "C2", "property": "Pockels effect", "method": {"name": "r²SCAN perturbation theory for χ⁽²⁾, the Raman tensors and the Born charges, and r²SCAN+rVV10 finite displacements for the vibrations at Γ, in a clamped cell at 0 K and at low optical frequency", "program": "The DFT code, with our own scripts for combining those by Veithen, Gonze and Ghosez's formula", "known_error": "The error of these figures isn't known, since our tests against measurement counted no such run."}, "notes": ["The values leave out spin–orbit coupling.", "The remaining notes are on the crystal's structure and ground state.", "Without spin–orbit coupling, a narrow gap in r²SCAN+rVV10 of a compound of Sb, Te, Hg or Tl can be too wide as well as too narrow."], "caution": "Some of these results are doubtful; see the notes after them.", "structure": {"cell": {"a": 12.957, "b": 5.784, "c": 5.799, "beta": 116.56}, "sites": [["Zn", "4c", 0.1353, 0, 0.8619], ["Sn", "4c", 0.1284, 0.5349, 0.3912], ["Sb", "2a", 0, 0.2332, 0], ["P", "2b", 0, 0.7947, 0.5], ["P", "4c", 0.25, 0.2703, 0.7678]], "relaxed_in": "r²SCAN+rVV10", "starting_structure": "a calculated one from the Open Quantum Materials Database"}, "values": {"largest_r_pm_per_V": null, "largest_n3r_pm_per_V": null, "largest_n3r_over_the_permittivity_along_the_field_pm_per_V": null}, "ground_state": {"method": "r²SCAN+rVV10", "program": "dft", "energy_above_hull_meV_per_atom": 32, "magnetic_order": "none"}, "notes_on_the_results": {"notes": ["This run failed a check, so its figures are only in these notes, as calculated, and aren't given as values. In r²SCAN+rVV10 the least direct gap is only 0.68 eV, under our limit of 0.7 eV, below which a response of third order depends strongly on the gap, and may not be converged.", "The electrons' response keeps r²SCAN's own gap, which is about 0.7 eV on its k-mesh, though a mesh can miss the band edges. The cell is clamped, as above its acoustic resonances, so the part that a piezoelectric strain adds is left out.", "r in pm/V, with its electrons' and its ions' parts in brackets, and x along a, y along b and z normal to both: r₃₂ = +2.20 (+2.46, −0.27), r₁₂ = −2.07 (−2.73, +0.66), r₄₃ = +2.06 (+2.31, −0.24), r₄₁ = +2.01 (+2.28, −0.27), r₆₁ = −1.91 (−2.97, +1.06), r₆₃ = +1.88 (+2.22, −0.34), and the other independent entries are smaller.", "The largest coefficient for any polarisation of the light and direction of the field is 3.40 pm/V, for light polarised at θ = 40° from z and φ = 66° from x, and a field at θ = 44° from z and φ = 59° from x. The clamped permittivity along that field is 14.1.", "Of that coefficient, taken as positive, the electrons give +3.66 pm/V and the ions −0.25. The ions' largest parts come from the vibrations at 314 cm⁻¹ (−0.24 pm/V, with its kinetic energy 81% on P and 12% on Zn) and 301 cm⁻¹ (+0.23 pm/V, with 92% on P).", "The electrons' refractive index n at low frequency is 3.416 for light polarised at θ = 16° from z and φ = 0° from x; 3.493 along b; 3.617 at θ = 74° from z and φ = 180° from x (x lies along a, and z is normal to a and b). A field E changes the refractive index n by −n³rE/2.", "The product n³r reaches 140 pm/V, for light polarised at θ = 72° from z and φ = 148° from x, and a field at θ = 73° from z and φ = 138° from x. There n is 3.583 and r is 3.04 pm/V, of which the electrons give +4.24 pm/V and the ions −1.20. The ions' largest part comes from the vibration at 301 cm⁻¹ (−0.55 pm/V, with its kinetic energy 92% on P).", "The ratio of n³r to the clamped permittivity along the field reaches 9.91 pm/V, for about the same light and field as r."]}, "run_times": {"this_property": ["r²SCAN DFPT Raman tensors and χ⁽²⁾ with their ground state (8 atoms, 4×4×4 k-mesh, 9×9×9 k-mesh for the density and further k-points of its own for the field's response): 44 min on 16 vCPUs (AMD EPYC).", "r²SCAN+rVV10 finite-difference Γ-point phonons with their ground state (8 atoms, 200 k-points): 2.0 min on 16 vCPUs (AMD EPYC).", "r²SCAN DFPT permittivity and Born charges with their ground state (8 atoms, 200 k-points, further k-points of its own for the field's response): 2.5 min on 16 vCPUs (AMD EPYC).", "Together these used 13 vCPU-hours."]}}